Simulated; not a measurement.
{"formula": "Na3Li2PuO6", "space_group": "C2/m", "property": "relaxed structure and formation energy", "method": {"name": "r²SCAN", "program": "dft", "known_error": "On compounds of Pa to Cm in our tests, with or without rVV10, it missed over 50 measured formation enthalpies by 0.07 to 0.08 eV per atom and 147 volumes by 2.2% on average."}, "notes": ["A learned potential took the relaxation's first steps, and DFT finished it. No distortion of lower symmetry was looked for, except any that an order of spins or orbitals brings, so the crystal may be unstable against one.", "The values with spin–orbit coupling rest on a further run, with no atom moved and the spins started along c. All the others leave it out. With Pa to Cm we haven't tested the coupling's effect on the formation energy against measurement, and it can differ much between functionals and between programs.", "The hull is built from a list of measured and predicted phases of these elements, in the same method. Most of those were relaxed by a learned potential and then loosely by DFT, which in a few left the potential's cell as it was.", "In our tests the cohesive energies of Th to Cm missed by up to 1 eV per atom.", "The density takes Pu's mass number as 244.", "A label such as Na1 counts that element's sites, in the structure's order.", "The formation energy is relative to bcc Na, bcc Li, distorted δ-Pu (not its usual form, antiferromagnetic in r²SCAN, unlike the real metal) and O₂ molecules.", "Our list of phases has no other structure of this formula, so none was compared.", "A partly filled 5f shell has several states in r²SCAN, and a calculation can end in one that is up to 0.1 eV per atom above the lowest, with another gap and another ranking of the magnetic orders.", "The moments on plutonium are the spins alone, without the orbital moment, which opposes the spin and is usually as large or larger. The real moments on plutonium, and their order, may be quite different, or they may vanish.", "Plutonium has no stable isotope, so this crystal is radioactive.", "With spin–orbit coupling a gap in r²SCAN is usually too narrow, so it needn't be nearer the real one than the gap without.", "r²SCAN can choose the wrong magnetic order, or give one to a crystal that really has none."], "caution": "Some of these results are doubtful; see the notes after them.", "structure": {"cell": {"a": 5.391, "b": 9.378, "c": 5.622, "beta": 108.27}, "sites": [["Na", "2a", 0, 0, 0], ["Na", "4g", 0, 0.3206, 0], ["Li", "4h", 0, 0.1679, 0.5], ["Pu", "2d", 0, 0.5, 0.5], ["O", "4i", 0.2672, 0, 0.7127], ["O", "8j", 0.2256, 0.3462, 0.7122]], "relaxed_in": "r²SCAN", "before_relaxation": {"source": "a calculated one from the Alexandria database", "space_group": "C2/m", "cell": {"a": 5.477, "b": 9.506, "c": 5.71, "beta": 108.46}, "sites": [["Na", "2a", 0, 0, 0], ["Na", "4g", 0, 0.3216, 0], ["Li", "4h", 0, 0.1676, 0.5], ["Pu", "2d", 0, 0.5, 0.5], ["O", "4i", 0.2676, 0, 0.7103], ["O", "8j", 0.224, 0.347, 0.7119]]}}, "values": {"formation_energy_eV_per_atom": -2.235, "energy_above_hull_meV_per_atom": 8, "cohesive_energy_eV_per_atom": 4.46, "band_gap_eV": 2.09, "gap_is_direct": false, "least_direct_gap_eV": 2.3, "density_g_per_cm3": 5.2, "volume_Å3_per_atom": 11.25, "magnetic_order": "ferromagnetic", "kind_of_order_is_decided_in_this_method": false, "net_moment_μB_per_formula_unit": 1.0, "formation_energy_with_spin_orbit_eV_per_atom": -2.29, "band_gap_with_spin_orbit_eV": 1.68, "dimensions_of_bonding": 3, "is_polar": false, "nearest_neighbours_Å": {"Pu–O": 1.99, "Li–O": 2.18, "Na–O": 2.32}, "neighbours": {"Na1": "6 O (4 at 2.32 and 2 at 2.48 Å) [NaO₆ octahedron, angles 77 to 103°]", "Na2": "6 O (2 at 2.32 and 4 at 2.40 Å) [NaO₆ octahedron, angles 75 to 101°]", "Li": "6 O (2 at 2.18, 2 at 2.19 and 2 at 2.21 Å) [LiO₆ octahedron, angles 79 to 96°]", "Pu": "6 O (2 at 1.99 and 4 at 2.02 Å) [PuO₆ octahedron]", "O1": "1 Pu at 1.99 Å, 2 Li at 2.21 Å and 3 Na (2 at 2.40 and 1 at 2.48 Å)", "O2": "1 Pu at 2.02 Å, 2 Li at 2.18 and 2.19 Å and 3 Na (2 at 2.32 and 1 at 2.40 Å)"}, "shortest_distances_of_other_pairs_Å": {"Na–Na": 3.0, "Li–Li": 3.1, "Li–Pu": 3.11, "Na–Li": 3.15, "Na–Pu": 3.23}, "lowest_mixture_of_other_formulas": [{"formula": "Na5PuO6", "space_group": "C2/m", "share_of_atoms": 0.6, "formation_energy_eV_per_atom": -2.166, "structure_is_by_analogy": true}, {"formula": "Li5PuO6", "space_group": "C2/m", "share_of_atoms": 0.4, "formation_energy_eV_per_atom": -2.358, "structure_is_from": "Alexandria"}], "energy_above_that_mixture_meV_per_atom": 8}, "notes_on_the_results": {"notes": ["The lowest orders that were compared lie within 1 meV per magnetic atom of each other, so in this method the crystal would order only below about 10 K, if at all, unless other pairs of spins couple more strongly.", "Through its 6 O, each Na shares edges with 6 Na, 4 Li and 2 Pu, and corners with 4 Li and 2 Pu. Through its 6 O, Li shares edges with 6 Na, 3 Li and 3 Pu, and corners with 6 Na. Through its 6 O, Pu shares edges with 6 Na and 6 Li, and corners with 6 Na.", "The magnetic order is undecided, since the lowest states are too close to rank with confidence.", "The gap depends on the order: in r²SCAN and on the same k-points, another state, with opposed spins and no net moment, has a gap that is 0.05 eV wider.", "The band gap runs from the top of the valence bands at a point near k = (0.43, 0, −0.4) in the minority spin to the bottom of the conduction bands at the zone-boundary point k = (0, 0, 0.5) in the other. The least direct gap within one spin lies at a point near k = (0, 0.78, 0). r²SCAN puts the filled 5f levels of plutonium too high and the empty ones too low, so the real gap may be much wider than r²SCAN's, as it was by 1.5 to 2 eV in our tests of three dioxides. Here k is in the reciprocal axes of the conventional cell."]}, "run_times": {"relaxation_and_ground_state": ["The learned potential PET-OMat, first guess at the structure, which DFT may not use (12 atoms): 11 s on 4 vCPUs (AMD EPYC).", "r²SCAN single point, 8 runs: from 7 s (12 atoms, 80 k-points, light settings) to 41 s (24 atoms, 40 k-points, spin-polarised, light settings) on 4 vCPUs, summing to 2.5 min.", "r²SCAN single point, 10 runs (spin-polarised): from 6 s (24 atoms, 40 k-points, light settings) to 43 s (24 atoms, 48 k-points, light settings) on 16 vCPUs, summing to 3.8 min.", "r²SCAN relaxation (12 atoms, 80 k-points, spin-polarised, 7 steps): 32 s on 16 vCPUs (Intel Xeon).", "r²SCAN single point with band energies, 3 runs (12 atoms, 288 k-points, spin-polarised): from 13 s (bands at 17 k-points) to 21 s (bands at 152 k-points) on 16 vCPUs (AMD EPYC), summing to 52 s.", "r²SCAN single point with band energies (12 atoms, 45 k-points, bands at 15 k-points, spin-polarised): 30 s on 4 vCPUs (Intel Xeon).", "r²SCAN+SOC single point with band energies, 2 runs (12 atoms, 45 k-points): 25 s (bands at 15 k-points) and 82 s (with a search for the band edges over many further k-points) on 16 vCPUs (AMD EPYC).", "Together these used 2.1 vCPU-hours."]}}